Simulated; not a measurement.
{"formula": "InZr3Te6", "space_group": "P2_1/m", "property": "plasma frequency and Fermi velocity", "method": {"name": "r²SCAN+rVV10", "program": "The DFT code and BoltzTraP2 26.3.1", "known_error": "In our tests on 28 metals, its plasma frequencies missed the measured ones by 13% in the median and were mostly too high, most of all in the magnets Fe and FeSn, at 1.7 and 2.6 times the measured."}, "notes": ["BoltzTraP2 interpolated the bands from 738 irreducible k-points. The sums over the Fermi surface are at 300 K, without spin–orbit coupling. The plasma frequency is Drude's, unscreened. All electrons are taken to have one mean free path λ, which isn't calculated. Correlations that make electrons heavier are left out."], "caution": "Some of these results are doubtful; see the notes after them.", "structure": {"cell": {"a": 12.531, "b": 3.988, "c": 12.771, "beta": 108}, "sites": [["In", "2e", 0.1043, 0.25, 0.3836], ["Zr", "2e", 0.1475, 0.25, 0.0394], ["Zr", "2e", 0.5179, 0.25, 0.6364], ["Zr", "2e", 0.708, 0.25, 0.2749], ["Te", "2e", 0.1188, 0.25, 0.6381], ["Te", "2e", 0.3241, 0.25, 0.2503], ["Te", "2e", 0.4537, 0.25, 0.8355], ["Te", "2e", 0.6514, 0.25, 0.48], ["Te", "2e", 0.753, 0.25, 0.0594], ["Te", "2e", 0.9496, 0.25, 0.8505]], "relaxed_in": "r²SCAN+rVV10", "starting_structure": "a calculated one from the Alexandria database"}, "values": {"plasma_frequency_eV": 1.53, "rms_fermi_velocity_1e5_m_per_s": 3.2, "resistivity_times_mean_free_path_1e-16_ohm_m2": 70.6, "lowest_plasma_frequency_eV": 0.59, "highest_plasma_frequency_eV": 2.49, "resistivity_times_mean_free_path_along_best_axis_1e-16_ohm_m2": 27.1, "resistivity_times_mean_free_path_along_worst_axis_1e-16_ohm_m2": 398}, "ground_state": {"method": "r²SCAN+rVV10", "program": "dft", "energy_above_hull_meV_per_atom": 71, "magnetic_order": "none"}, "notes_on_the_results": {"notes": ["The plasma frequency is 2.49 eV along b, 0.68 along [101] and 0.59 at 2° from [10−1], with a root mean square of 1.53. On their own k-mesh, these sums have 0.27 states per eV and atom at the Fermi level.", "The resistivity times λ is 27.1 × 10⁻¹⁶ Ω m² along b, 316 at 12° from [101] and 398 at 11° from [10−1], with a harmonic mean of 70.6.", "Its free electrons move almost only along one direction. Such a metal often opens a gap by a Peierls distortion, which needs a larger cell or less symmetry than the relaxation allows."]}, "run_times": {"this_property": ["r²SCAN+rVV10 single point with band energies, 7 runs (20 atoms, 72 k-points): from 32 s (bands at 39 k-points) to 4.2 min (bands at 320 k-points) on 16 vCPUs (Intel Xeon), summing to 16 min.", "BoltzTraP2, band interpolation and Boltzmann transport, 4 runs (20 atoms): from 1 s (7 bands, 39 irreducible k-points) to 3 s (8 bands, 738 irreducible k-points) on 4 vCPUs (AMD EPYC), summing to 8 s.", "Together these used 4.2 vCPU-hours."]}}